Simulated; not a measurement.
{"formula": "Ba3InS4Cl", "space_group": "I4/mcm", "property": "relaxed structure and ground state", "method": {"name": "PBE", "program": "dft", "in_general": "The crystal is relaxed with density functional theory in a plane-wave PAW code, using PBE, a GGA functional, with spin. DFT starts from a learned potential's guess (PET-MAD or PET-OMat) where that lies near the starting structure, and from the starting structure too where the guess goes far. A few collinear magnetic orders are tried wherever a moment survives, and the relaxation keeps the starting symmetry unless such an order lowers it. All this is at 0 K, for perfectly ordered crystals, without zero-point energy, spin–orbit coupling, a Hubbard U or long-range dispersion forces."}, "values": {"volume_Å3_per_atom": 28.82, "density_g_per_cm3": 4.42, "formation_energy_eV_per_atom": -1.807, "band_gap_eV": 2.83, "least_direct_gap_eV": 2.9, "magnetic_order": "none"}, "structure": {"cell": {"a": 8.445, "c": 14.547}, "sites": [["Ba", "4a", 0, 0, 0.25], ["Ba", "8h", 0.1551, 0.6551, 0], ["In", "4b", 0, 0.5, 0.25], ["S", "16l", 0.1583, 0.6583, 0.3583], ["Cl", "4c", 0, 0, 0]], "relaxed_in": "PBE", "starting_structure": "a measured one from the Crystallography Open Database", "before_relaxation": {"space_group": "I4/mcm", "cell": {"a": 8.361, "c": 14.381}, "sites": [["Ba", "4a", 0, 0, 0.25], ["Ba", "8h", 0.1543, 0.6543, 0], ["In", "4b", 0, 0.5, 0.25], ["S", "16l", 0.1579, 0.6579, 0.3578], ["Cl", "4c", 0, 0, 0]]}}, "measured": ["Measured at an unlisted temperature: a = 8.361 Å and c = 14.381 Å (Pan et al., Journal of Solid State Chemistry, 2014; COD 1562238). The relaxed volume is 3.2% larger. In the measured cell, the relaxed fractional coordinates put every atom within 0.01 Å of its measured place."], "notes_on_the_results": {"notes": ["Relaxed Ba₃InS₄Cl: space group I4/mcm, 18 atoms in the primitive cell, 28.82 Å³ per atom, 4.42 g/cm³", "Neighbours: Ba1 has 8 S at 3.55 Å and 2 Cl at 3.64 Å. Ba2 has 6 S (2 at 3.04 and 4 at 3.35 Å) and 2 Cl at 3.19 Å. In has 4 S at 2.46 Å [InS₄ tetrahedron, angles 100 to 114°]. S has 1 In at 2.46 Å and 5 Ba (1 at 3.04, 2 at 3.35 and 2 at 3.55 Å). Cl has 6 Ba (4 at 3.19 and 2 at 3.64 Å). The shortest Ba–Ba distance is 3.70 Å.", "Formation energy: −1.807 eV per atom, from bcc Ba (space group Im-3m), tetragonal In (space group I4/mmm), orthorhombic S₈ (space group Fddd) and Cl₂ molecules.", "Magnetism: no moments survive from a start with parallel spins.", "Band gap (PBE): 2.83 eV, indirect, from Γ to the zone-boundary point k = (0, 0, 1). The least direct gap is 2.90 eV, at the zone-boundary point k = (0, 0, 1). Here k is in the reciprocal axes of the conventional cell."]}, "run_times": {"this_calculation": ["PBE single point, 2 runs (18 atoms): 12 s (75 k-points) and 13 s (16 k-points, spin-polarised) on 4 vCPUs (AMD EPYC).", "PBE relaxation (18 atoms, 16 k-points, 5 steps): 13 s on 4 vCPUs (AMD EPYC).", "PBE single point with band energies, 3 runs (18 atoms, 16 k-points): from 12 s (bands at 6 k-points) to 23 s (bands at 38 k-points) on 4 vCPUs (AMD EPYC), summing to 51 s.", "Together these used 5.9 vCPU-minutes."]}}